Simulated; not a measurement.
{"formula": "Ni3Bi2Te2", "space_group": "C2/m", "property": "one free layer's structure and bands, and the energy to peel it off the crystal", "method": {"name": "r²SCAN+rVV10", "program": "dft", "known_error": "In our tests its exfoliation energies lay within the wide scatter of measurements for three crystals and 35% under the one measurement for a fourth, and of gapless layers only graphene has been compared, whose work function it put 0.3 eV too low."}, "notes": ["The layer's values leave out spin–orbit coupling.", "The layer was relaxed with about 14 Å of vacuum between its images, keeping its symmetry, and wasn't tested for distortions or unstable vibrations. Its cell is converged to about 0.3% by its stress, with any steps made between relaxations in fixed cells.", "The space group and the ground state are the bulk crystal's, as are the sizes of the errors in the later notes, though their warnings about the method hold for the layer too."], "caution": "Some of these results are doubtful; see the notes after them.", "values": {"exfoliation_energy_meV_per_Å2": 30.9, "exfoliation_energy_meV_per_atom": 98, "exfoliation_energy_from_a_better_stacking_meV_per_Å2": 32.4, "layer_band_gap_eV": 0.0, "layer_states_at_fermi_level_per_eV_per_atom": 0.68, "layer_work_function_eV": 4.24, "layer_magnetic_order": "none", "layer_thickness_between_outermost_nuclei_Å": 4.26, "layer_strain_when_freed_percent": {"least": -1.2, "greatest": -0.1}, "layer_spacing_in_the_crystal_Å": 6.96, "shortest_contact_between_layers_Å": 3.81}, "structure": {"free_layer": {"layer_group_in_its_standard_setting": "c2/m11", "cell": {"a": 6.735, "b": 6.735, "gamma": 105.44}, "columns": ["element", "x", "y", "height_Å"], "atoms": [["Ni", 0.1308, 0.8692, -0.903], ["Ni", 0.0, 0.5, 0.0], ["Ni", 0.2465, 0.2465, 0.0], ["Ni", 0.5, 0.0, 0.0], ["Ni", 0.7535, 0.7535, 0.0], ["Ni", 0.8692, 0.1308, 0.903], ["Bi", 0.8764, 0.1236, -1.639], ["Bi", 0.3851, 0.6149, -1.26], ["Bi", 0.6149, 0.3851, 1.26], ["Bi", 0.1236, 0.8764, 1.639], ["Te", 0.3871, 0.1341, -2.131], ["Te", 0.8659, 0.6129, -2.131], ["Te", 0.1341, 0.3871, 2.131], ["Te", 0.6129, 0.8659, 2.131]], "relaxed_in": "r²SCAN+rVV10"}, "bulk_crystal": {"cell": {"a": 10.846, "b": 8.168, "c": 8.791, "beta": 127.65}, "sites": [["Ni", "4e", 0.25, 0.25, 0], ["Ni", "4g", 0, 0.2469, 0], ["Ni", "4i", 0.2009, 0, 0.1418], ["Bi", "4i", 0.0121, 0, 0.7774], ["Bi", "4i", 0.4696, 0, 0.1811], ["Te", "8j", 0.2229, 0.235, 0.6948]], "relaxed_in": "r²SCAN+rVV10", "starting_structure": "a guess, made by putting other elements into another crystal's structure, and relaxing or resizing it with learned potentials"}}, "ground_state": {"method": "r²SCAN+rVV10", "program": "dft", "energy_above_hull_meV_per_atom": 19, "magnetic_order": "none"}, "notes_on_the_results": {"notes": ["By an estimate from runs of rigid layers, the crystal would gain 1.6 meV/Å² by sliding its layers to another stacking.", "The shortest contact between the crystal's layers is Bi–Te, which may be partly a chemical bond, unlike those in the van der Waals crystals of our tests."]}, "run_times": {"this_property": ["r²SCAN+rVV10 single point, 14 runs (14 atoms): from 15 s (64 k-points, cell with vacuum) to 82 s (640 k-points) on 16 vCPUs, summing to 11 min.", "r²SCAN+rVV10 relaxation in a fixed cell, 4 runs (14 atoms, 64 k-points, cell with vacuum): from 18 s to 31 s (both of those: 5 steps) on 16 vCPUs, summing to 92 s.", "r²SCAN+rVV10 single point with band energies (14 atoms, 81 k-points, bands at 78 k-points, cell with vacuum): 33 s on 16 vCPUs (AMD EPYC).", "Together these used 3.4 vCPU-hours."]}}